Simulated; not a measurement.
{"material": "amorphous Mg₀.₈Si₀.₂O₁.₀₃N₀.₁₁ on 4H-SiC", "family": "amorphous insulators on GaN and silicon carbide", "design": {"channel": "4H-SiC", "host": "Mg", "guest": "Si", "share": 0.2, "nitrogen": 0.1}, "what": "one cell of amorphous Mg₀.₈Si₀.₂O₁.₀₃N₀.₁₁", "formula": "Mg48N6O63Si12", "method": "Quenched from the melt with the learned potential PET-MAD, which also gave the vibrations, and relaxed with its cell in r²SCAN (our DFT code). The gap with vibrations is from one snapshot, so its difference from the gap at rest is noisy. A gap is at Γ. It passes over one filled level for every 20 anions, and up to as many empty ones that are spread over fewer than ten atoms. The optical permittivity is from r²SCAN in VASP.", "check_against_measurements": {"summary": "Barriers for holes were compared with 18 photoemission values from three groups, mostly of simple oxides on GaN. A change of insulator within one group's values was 0.63 eV off, against 1.03 eV for predicting no change, but among the metal oxides alone it was hardly better than predicting no change. Barriers for electrons failed the same check (1.6 eV off, no better than no change), and oxynitrides, the interface's own dipole and the other properties are unchecked.", "properties": {"barrier for holes": {"bar": "missed, with an error in a change of 0.63 eV, where 0.5 was allowed and predicting no change gives 1.03", "least_change_taken_as_resolved": "0.65 eV"}}, "failed": {"barrier for electrons": "an error in a change of 1.63 eV, against a bar of 0.50 and 1.60 for predicting no change"}}, "known_limit": "Against 12 measured cases on GaN and SiC, ten of this method's conduction edges were within about 0.8 eV, as often high as low. MgO's was about 3 eV too low, and that of an oxide of Al and Ti 1.5 eV too high. So a change in the barrier for electrons between insulators was no better than predicting none.", "caveats": ["By our own rule, a cell is partly crystallised if its cations' strongest Bragg peak is over half a perfect crystal's. Glassy ones have 0.15 to 0.4 of it, and some lie between.", "The hybrid's gaps of these glasses can miss those of real films by about 2 eV either way. Silica's is 9.9 eV against a measured 8.9 (Afanas'ev and Stesmans, 2000), and MgO's barriers on GaN are 2.3 eV for holes and 0.1 for electrons, against a measured 1.2 and 2.8 (Supardan and colleagues, 2019)."], "quench_ps": 13.8, "partly_crystallised": false, "density_g_cm3": 2.77, "optical_permittivity_zz": 2.834, "gap_ev": {"r2scan": 2.885, "hse06": 3.691, "dielectric_dependent_pbe0": 5.247, "dielectric_dependent_pbe0_with_vibrations": 4.959}, "cations": {"Mg": {"anions_around": 4.396, "median_bond_angstrom": 2.022}, "Si": {"anions_around": 4.0, "median_bond_angstrom": 1.632}}, "largest_force_left_ev_angstrom": 0.055, "structure_from_learned_potential": {"lattice_angstrom": [[11.6, 0.0, 0.0], [0.0, 11.6, 0.0], [0.0, 0.0, 11.6]], "sites_fractional": [["O", 0.127, 0.0561, 0.4188], ["O", 0.5221, 0.3022, 0.5358], ["Mg", 0.952, 0.7571, 0.6912], ["N", 0.3094, 0.5869, 0.78], ["O", 0.2744, 0.3407, 0.7829], ["Mg", 0.4525, 0.4337, 0.2896], ["O", 0.0595, 0.4612, 0.4049], ["Si", 0.3744, 0.5636, 0.6519], ["O", 0.8852, 0.2566, 0.4229], ["Mg", 0.9611, 0.2409, 0.5757], ["O", 0.3581, 0.8199, 0.834], ["Mg", 0.8188, 0.1168, 0.3514], ["O", 0.4595, 0.2498, 0.9069], ["Mg", 0.1271, 0.9605, 0.7287], ["O", 0.2498, 0.4764, 0.9682], ["Mg", 0.0115, 0.939, 0.2005], ["O", 0.8708, 0.112, 0.8205], ["Mg", 0.7705, 0.599, 0.562], ["Mg", 0.9744, 0.5962, 0.4483], ["O", 0.0192, 0.0657, 0.6203], ["Mg", 0.7807, 0.8627, 0.1627], ["Mg", 0.0867, 0.3033, 0.7588], ["Mg", 0.091, 0.2003, 0.0634], ["Mg", 0.1949, 0.3859, 0.4773], ["O", 0.7957, 0.5085, 0.8335], ["O", 0.1197, 0.0742, 0.1857], ["Mg", 0.5672, 0.7055, 0.0785], ["O", 0.846, 0.3359, 0.0169], ["O", 0.0254, 0.9576, 0.8663], ["Mg", 0.9012, 0.6669, 0.1896], ["Mg", 0.8667, 0.0162, 0.6775], ["N", 0.3967, 0.6656, 0.0473], ["O", 0.2937, 0.4215, 0.3413], ["O", 0.1693, 0.8431, 0.2275], ["O", 0.9346, 0.0989, 0.0325], ["O", 0.5021, 0.5093, 0.6768], ["Si", 0.3649, 0.9364, 0.9099], ["O", 0.7037, 0.9741, 0.0554], ["Mg", 0.3992, 0.6748, 0.4044], ["Mg", 0.2759, 0.9511, 0.4268], ["Mg", 0.1776, 0.1264, 0.5677], ["Si", 0.2368, 0.4691, 0.8287], ["O", 0.3107, 0.0818, 0.3068], ["Si", 0.5834, 0.156, 0.2514], ["Si", 0.5809, 0.2206, 0.849], ["Mg", 0.0025, 0.3322, 0.3147], ["Mg", 0.7893, 0.6258, 0.9631], ["O", 0.0953, 0.4772, 0.8152], ["O", 0.5072, 0.2684, 0.2793], ["O", 0.1521, 0.256, 0.3143], ["O", 0.8651, 0.7498, 0.8487], ["O", 0.5277, 0.5604, 0.378], ["O", 0.5345, 0.9499, 0.6146], ["Si", 0.5647, 0.9753, 0.0745], ["Mg", 0.2561, 0.3395, 0.1954], ["Mg", 0.0024, 0.9532, 0.479], ["O", 0.7243, 0.1054, 0.6038], ["O", 0.8118, 0.5961, 0.3962], ["O", 0.5015, 0.9605, 0.9501], ["O", 0.294, 0.9251, 0.0293], ["Si", 0.1732, 0.1211, 0.3074], ["N", 0.0995, 0.1837, 0.8873], ["Mg", 0.2344, 0.7887, 0.5824], ["O", 0.6478, 0.3198, 0.7757], ["Mg", 0.7085, 0.7755, 0.787], ["Mg", 0.292, 0.0492, 0.1367], ["Mg", 0.5344, 0.9036, 0.3365], ["N", 0.8807, 0.9557, 0.3288], ["Mg", 0.6752, 0.2817, 0.6085], ["Si", 0.9884, 0.0917, 0.8979], ["O", 0.9362, 0.546, 0.0638], ["Mg", 0.9388, 0.4987, 0.7371], ["O", 0.3861, 0.687, 0.5814], ["O", 0.7186, 0.1759, 0.2246], ["O", 0.5654, 0.0699, 0.3594], ["O", 0.1183, 0.79, 0.706], ["O", 0.1275, 0.7183, 0.9668], ["N", 0.4042, 0.4263, 0.1277], ["O", 0.3137, 0.4645, 0.5747], ["Mg", 0.7933, 0.8547, 0.4417], ["O", 0.344, 0.1654, 0.5681], ["Mg", 0.6715, 0.6516, 0.3165], ["Mg", 0.3805, 0.3167, 0.6392], ["Mg", 0.0995, 0.5577, 0.0102], ["Mg", 0.6416, 0.5421, 0.7693], ["O", 0.2403, 0.6695, 0.3718], ["O", 0.1256, 0.8331, 0.453], ["O", 0.0493, 0.3544, 0.13], ["O", 0.6748, 0.1756, 0.9427], ["Mg", 0.5437, 0.7868, 0.559], ["Mg", 0.4431, 0.2719, 0.0716], ["O", 0.9349, 0.8223, 0.1081], ["Mg", 0.9881, 0.8134, 0.95], ["O", 0.5355, 0.8763, 0.1665], ["O", 0.52, 0.1024, 0.1304], ["Mg", 0.2458, 0.764, 0.0873], ["O", 0.2788, 0.2088, 0.0754], ["O", 0.1236, 0.2825, 0.5894], ["O", 0.2512, 0.9596, 0.6029], ["Mg", 0.809, 0.3345, 0.846], ["Mg", 0.8045, 0.4172, 0.3965], ["O", 0.7197, 0.4351, 0.5432], ["Mg", 0.4398, 0.676, 0.8796], ["O", 0.551, 0.1183, 0.7512], ["N", 0.726, 0.6896, 0.1489], ["Mg", 0.3884, 0.0332, 0.6676], ["O", 0.0291, 0.6779, 0.3079], ["Si", 0.3338, 0.5382, 0.076], ["Mg", 0.7905, 0.1865, 0.0717], ["Si", 0.6314, 0.0277, 0.6758], ["Mg", 0.5556, 0.4651, 0.5189], ["Si", 0.1404, 0.7595, 0.3347], ["Si", 0.9188, 0.4112, 0.1084], ["O", 0.9324, 0.6101, 0.612], ["Mg", 0.7517, 0.0278, 0.9044], ["O", 0.3206, 0.0424, 0.8288], ["O", 0.7085, 0.9467, 0.7631], ["Mg", 0.4479, 0.188, 0.4347], ["Mg", 0.2801, 0.2014, 0.8942], ["O", 0.6414, 0.7958, 0.4126], ["O", 0.8829, 0.8719, 0.5832], ["O", 0.2095, 0.5741, 0.1463], ["Mg", 0.2106, 0.7259, 0.8257], ["O", 0.9196, 0.3306, 0.714], ["O", 0.8644, 0.4071, 0.2369], ["O", 0.6125, 0.673, 0.8943], ["O", 0.6605, 0.6892, 0.6508], ["O", 0.405, 0.8445, 0.4194], ["Mg", 0.174, 0.5356, 0.3036]]}, "structure_after_r2scan": {"lattice_angstrom": [[11.413, 0.104, -0.04], [0.104, 11.739, -0.179], [-0.04, -0.179, 11.617]], "sites_fractional": [["O", 0.1273, 0.0542, 0.4167], ["O", 0.5217, 0.299, 0.5329], ["Mg", 0.9482, 0.7603, 0.6889], ["N", 0.3094, 0.5847, 0.7797], ["O", 0.2732, 0.3416, 0.7805], ["Mg", 0.4515, 0.4298, 0.2901], ["O", 0.0542, 0.4591, 0.4009], ["Si", 0.3753, 0.5622, 0.6513], ["O", 0.8845, 0.2531, 0.4191], ["Mg", 0.963, 0.2416, 0.5716], ["O", 0.3525, 0.8167, 0.8345], ["Mg", 0.8151, 0.114, 0.3498], ["O", 0.4548, 0.2509, 0.9075], ["Mg", 0.1277, 0.9646, 0.7299], ["O", 0.2529, 0.4791, 0.967], ["Mg", 0.0167, 0.9373, 0.2069], ["O", 0.8635, 0.134, 0.8182], ["Mg", 0.7661, 0.5959, 0.5602], ["Mg", 0.9706, 0.5949, 0.4473], ["O", 0.0198, 0.0712, 0.6202], ["Mg", 0.7834, 0.8654, 0.1666], ["Mg", 0.0894, 0.3061, 0.7558], ["Mg", 0.0956, 0.1939, 0.0631], ["Mg", 0.1941, 0.3847, 0.4721], ["O", 0.7942, 0.5099, 0.8331], ["O", 0.1228, 0.0723, 0.1856], ["Mg", 0.5683, 0.7095, 0.08], ["O", 0.8541, 0.3421, 0.009], ["O", 0.0067, 0.9672, 0.8556], ["Mg", 0.9079, 0.6741, 0.1821], ["Mg", 0.8697, 0.0212, 0.6828], ["N", 0.3972, 0.6653, 0.0501], ["O", 0.2897, 0.4239, 0.3374], ["O", 0.171, 0.8387, 0.2346], ["O", 0.9277, 0.1071, 0.0268], ["O", 0.5071, 0.5116, 0.6755], ["Si", 0.3601, 0.9339, 0.9099], ["O", 0.704, 0.9642, 0.0518], ["Mg", 0.3983, 0.6683, 0.4068], ["Mg", 0.2749, 0.946, 0.4268], ["Mg", 0.1798, 0.1251, 0.5678], ["Si", 0.2382, 0.4703, 0.8282], ["O", 0.3165, 0.0767, 0.3106], ["Si", 0.5796, 0.1488, 0.2486], ["Si", 0.5798, 0.2181, 0.8537], ["Mg", 0.0028, 0.3252, 0.3132], ["Mg", 0.7877, 0.6299, 0.9615], ["O", 0.0938, 0.4823, 0.8173], ["O", 0.5007, 0.2609, 0.2761], ["O", 0.1574, 0.2521, 0.3195], ["O", 0.8651, 0.7496, 0.8485], ["O", 0.53, 0.5554, 0.3796], ["O", 0.5392, 0.9455, 0.6189], ["Si", 0.5645, 0.9677, 0.071], ["Mg", 0.2492, 0.3421, 0.1906], ["Mg", 0.0011, 0.9571, 0.4804], ["O", 0.7221, 0.103, 0.6056], ["O", 0.8079, 0.5843, 0.397], ["O", 0.4997, 0.9521, 0.9471], ["O", 0.2908, 0.9278, 0.0306], ["Si", 0.177, 0.1182, 0.3088], ["N", 0.1001, 0.1868, 0.8841], ["Mg", 0.2354, 0.7912, 0.5842], ["O", 0.649, 0.3099, 0.7795], ["Mg", 0.7054, 0.7846, 0.7923], ["Mg", 0.3087, 0.0547, 0.1377], ["Mg", 0.5333, 0.8976, 0.3355], ["N", 0.8789, 0.9537, 0.3289], ["Mg", 0.6755, 0.28, 0.6107], ["Si", 0.9831, 0.1047, 0.8922], ["O", 0.9447, 0.5432, 0.0709], ["Mg", 0.9365, 0.5025, 0.7351], ["O", 0.3841, 0.6838, 0.5836], ["O", 0.7153, 0.1709, 0.2212], ["O", 0.5686, 0.0647, 0.3557], ["O", 0.1165, 0.7946, 0.7061], ["O", 0.1264, 0.7233, 0.9651], ["N", 0.4057, 0.4279, 0.1281], ["O", 0.3163, 0.4617, 0.573], ["Mg", 0.7909, 0.8619, 0.4441], ["O", 0.3483, 0.1597, 0.5704], ["Mg", 0.6749, 0.6482, 0.3136], ["Mg", 0.3786, 0.3134, 0.6373], ["Mg", 0.1013, 0.565, 0.0051], ["Mg", 0.6437, 0.5565, 0.7673], ["O", 0.2361, 0.6649, 0.3781], ["O", 0.1247, 0.8354, 0.4557], ["O", 0.0571, 0.3501, 0.1341], ["O", 0.6674, 0.1754, 0.9554], ["Mg", 0.5449, 0.7857, 0.5578], ["Mg", 0.4452, 0.2739, 0.0726], ["O", 0.9393, 0.8267, 0.1065], ["Mg", 0.986, 0.8225, 0.9466], ["O", 0.5344, 0.8736, 0.1638], ["O", 0.5124, 0.092, 0.1297], ["Mg", 0.2459, 0.7674, 0.0882], ["O", 0.2807, 0.2082, 0.0763], ["O", 0.1281, 0.2826, 0.5849], ["O", 0.2523, 0.9599, 0.6041], ["Mg", 0.8135, 0.3353, 0.8398], ["Mg", 0.8033, 0.4121, 0.3947], ["O", 0.7209, 0.4307, 0.545], ["Mg", 0.4372, 0.6762, 0.8828], ["O", 0.548, 0.1142, 0.7567], ["N", 0.731, 0.6914, 0.1489], ["Mg", 0.3913, 0.0323, 0.6712], ["O", 0.0243, 0.6798, 0.3109], ["Si", 0.3353, 0.5401, 0.0782], ["Mg", 0.7893, 0.2077, 0.0757], ["Si", 0.6344, 0.0268, 0.6808], ["Mg", 0.5545, 0.4589, 0.5178], ["Si", 0.1387, 0.7575, 0.339], ["Si", 0.9257, 0.4106, 0.1082], ["O", 0.9305, 0.6116, 0.6113], ["Mg", 0.7626, 0.0362, 0.915], ["O", 0.3158, 0.0384, 0.8305], ["O", 0.7165, 0.9534, 0.77], ["Mg", 0.4484, 0.1801, 0.4351], ["Mg", 0.2816, 0.2028, 0.8939], ["O", 0.6436, 0.7923, 0.4117], ["O", 0.8836, 0.8774, 0.5841], ["O", 0.2075, 0.5777, 0.1463], ["Mg", 0.2063, 0.7242, 0.8225], ["O", 0.9225, 0.3361, 0.7077], ["O", 0.8613, 0.3932, 0.2307], ["O", 0.6122, 0.6802, 0.8963], ["O", 0.6619, 0.6935, 0.6537], ["O", 0.4055, 0.8374, 0.4206], ["Mg", 0.1675, 0.5358, 0.301]]}, "run_times": ["r²SCAN and HSE06 on the channel's crystal in our DFT code (8 atoms): 8 s on 16 vCPUs (Intel Xeon).", "melt, quench and vibrations of the glass with PET-MAD, 6 runs (129 atoms): 1,455 to 1,826 s each on 4 vCPUs (Intel Xeon).", "r²SCAN relaxation of the glass in our DFT code, 6 runs (129 atoms): 192 to 346 s each on 16 vCPUs (Intel Xeon).", "levels of the glass in our DFT code, once with HSE06 and twice with dielectric-dependent PBE0, 6 runs (129 atoms): 408 to 715 s each on 16 vCPUs (Intel Xeon).", "melt and quench of the insulator on the channel with PET-MAD, 10 runs (297 atoms): 570 to 1,697 s each on 16 vCPUs (AMD EPYC, Intel Xeon).", "r²SCAN relaxation of the stack in our DFT code, 10 runs (393 atoms): 175 to 640 s each on 16 vCPUs (Intel Xeon)."]}